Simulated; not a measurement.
{"formula": "LaPtCl", "space_group": "R-3m", "property": "spin–orbit splittings at the band edges", "method": {"name": "r²SCAN with spin–orbit coupling", "program": "dft", "known_error": "In our tests on 11 semiconductors with no atom heavier than tellurium, r²SCAN's split-off energies were typically 5% under the measured ones (in Carrier and Wei, arXiv:cond-mat/0403409), while its gaps are usually too narrow, and its spin splittings have had only one test against measurement (Sakano et al., arXiv:1205.3005)."}, "notes": ["The bands, and so the gap, were made self-consistent with spin–orbit coupling, with no atom moved.", "The crystal has an inversion, which with time reversal keeps every level twofold, so no band's spins are split.", "Coordinates of k are in the reciprocal axes of the conventional cell.", "The remaining notes are on the crystal's structure and ground state.", "In our tests on compounds of Rh, Ir, Pd, Pt or Au with oxygen or a halogen, the gap in r²SCAN+rVV10 was typically 30 to 50% narrower than HSE06's, which may itself be too wide."], "structure": {"cell": {"a": 4.32, "c": 29.633}, "sites": [["La", "6c", 0, 0, 0.0693], ["Pt", "6c", 0, 0, 0.3501], ["Cl", "6c", 0, 0, 0.2091]], "relaxed_in": "r²SCAN+rVV10", "starting_structure": "a calculated one from the Alexandria database"}, "values": {"r²SCAN_gap_without_the_coupling_eV": 1.3, "r²SCAN_gap_with_the_coupling_eV": 1.28, "valence_top_at": "near k = (0.14, 0.14, 1.49)", "conduction_bottom_at": "zone-boundary point k = (0, 0.5, 1)", "valence_spin_splitting_meV": 0, "valence_spin_splitting_coefficient_α_eV_Å": 0, "conduction_spin_splitting_meV": 0, "conduction_spin_splitting_coefficient_α_eV_Å": 0}, "ground_state": {"method": "r²SCAN+rVV10", "program": "dft", "energy_above_hull_meV_per_atom": 67, "magnetic_order": "none"}, "notes_on_the_results": {"notes": ["Without the coupling, neither edge is a threefold level that lies clear of the other bands, so no split-off energy is given."]}, "run_times": {"this_property": ["r²SCAN single point, 2 runs (6 atoms): 5 s (64 k-points) and 11 s (338 k-points) on 4 vCPUs (Intel Xeon).", "r²SCAN single point with band energies, 3 runs (6 atoms, 64 k-points): from 6 s (bands at 12 k-points) to 10 s (bands at 49 k-points) on 4 vCPUs (Intel Xeon), summing to 25 s.", "r²SCAN+SOC single point with band energies (6 atoms, 64 k-points, with a search for the band edges over many further k-points): 11 s on 16 vCPUs (Intel Xeon).", "Together these used 5.7 vCPU-minutes."]}}